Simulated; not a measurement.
{"formula": "BaPdTe", "space_group": "I4_1md", "property": "point defect", "of": {"defect": "Te vacancy"}, "method": {"name": "HSE06 supercell at one k-point, with the atoms held where r²SCAN+rVV10 left them after a search in PBEsol, and corrected for its size", "program": "VASP 6.6.1, with our DFT code for the band gap and the permittivities, and pydefect 0.10.1 for the correction", "known_error": "Seven anion vacancies' levels were 0.5 eV from measured ones on average."}, "notes": ["Charges from +2 to −2 were calculated, in a supercell of 54 atoms whose images lie 12.8 Å apart. There, at one mean-value k-point, away from Γ, VASP relaxed 15 defect structures with PBEsol, and then, with r²SCAN+rVV10, the best at each charge that the defect held. A relaxation stops, often at its first step in the second functional, once it is predicted to gain under 4 meV more in the first or 8 meV in the second, and that gain is counted. One that runs out of steps may have up to 50 meV left. The size correction (after Kumagai and Oba) uses a static permittivity of 16.5 to 17.1 by axis.", "VASP then ran HSE06 on one of the defect's structures and on the perfect cell, with the atoms held. Those are the states that were stable in r²SCAN or might become so, and the hybrid hasn't tested any other charge. The valence-band top is the perfect cell's highest level, moved by r²SCAN's step from its k-point to the true top, and the gap of 1.1 eV is HSE06's by our DFT code. These values leave out spin–orbit coupling, which hardly changes the ground state's gap.", "Only the nearest neighbours are listed, so longer bonds may be left out.", "The remaining notes are on the crystal's structure and ground state.", "Without spin–orbit coupling, a narrow gap in r²SCAN+rVV10 of a compound of Sb, Te, Hg or Tl can be too wide as well as too narrow."], "values": {"host_band_gap_eV": 1.07, "stable_charges": [0], "transition_levels": []}, "structure": {"cell": {"a": 4.625, "c": 16.292}, "sites": [["Ba", "4a", 0, 0, 0], ["Pd", "4a", 0, 0, 0.4178], ["Te", "4a", 0, 0, 0.584]], "relaxed_in": "r²SCAN+rVV10", "starting_structure": "a calculated one from the Alexandria database"}, "ground_state": {"method": "r²SCAN+rVV10", "program": "our DFT code", "energy_above_hull_meV_per_atom": 60, "magnetic_order": "none"}, "notes_on_the_results": {"notes": ["The defect is neutral at every Fermi level, with no level found in the gap. No positive state was found to be stable in the gap. No negative state was found to be stable in the gap.", "Counting from the valence-band top, the study from r²SCAN+rVV10's energies, in the same gap, has no level in the gap.", "At a charge of 0, one Pd atom nearby moves 1.4 Å towards the site, and then has 2 Pd at 2.71 to 2.73 Å, 2 Ba at 3.16 Å and 1 Te at 3.23 Å, while 2 other Pd atoms move 1.0 Å towards the site.", "The remaining notes are on the crystal's structure and ground state.", "Another structure of this formula, one from Alexandria in space group P6_3/mmc, lies 11 meV per atom below the crystal."]}, "run_times": {"this_property": ["Our DFT code, r²SCAN single point, 2 runs (6 atoms): 8 s (75 k-points) and 12 s (243 k-points) on 4 vCPUs (AMD EPYC).", "Our DFT code, r²SCAN single point with band energies, 3 runs (6 atoms, 147 k-points): from 10 s (bands at 9 k-points) to 23 s (bands at 87 k-points) on 4 vCPUs, summing to 43 s.", "Our DFT code, HSE06 single point with band energies (6 atoms, 147 k-points, bands at 5 k-points): 2.5 min on 16 vCPUs (AMD EPYC).", "Our DFT code, HSE06 single point (6 atoms, 147 k-points): 64 s on 16 vCPUs (Intel Xeon).", "Our DFT code, r²SCAN DFPT Γ-point phonons, permittivity and Born charges with their ground state (6 atoms, 243 k-points, further k-points of its own for the field's response): 82 s on 16 vCPUs (AMD EPYC).", "pydefect, finite-size charge corrections, 14 runs: 2 to 3 s each on 4 vCPUs (AMD EPYC), summing to 37 s.", "Its runs, timed or not, include those on the perfect crystal, and the semilocal search for the defect's structures."]}}